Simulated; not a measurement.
{"formula": "AgAu4Al", "space_group": "Cmmm", "property": "band gap", "method": {"name": "HSE06, without phonons or spin–orbit coupling", "program": "dft", "known_error": "In our tests HSE06 closed several narrow gaps, of up to 0.3 eV, and an optical one of 0.75 eV. A zero can also be false where the real crystal has a lower symmetry."}, "values": {"band_gap_eV": 0.0, "band_gap_with_spin_orbit_eV": null}, "structure": {"cell": {"a": 4.271, "b": 23.513, "c": 4.301}, "sites": [["Ag", "4i", 0, 0.2905, 0], ["Au", "2a", 0, 0, 0], ["Au", "2c", 0.5, 0, 0.5], ["Au", "4i", 0, 0.1251, 0], ["Au", "4j", 0, 0.2091, 0.5], ["Au", "4j", 0, 0.3741, 0.5], ["Al", "4j", 0, 0.0649, 0.5]], "relaxed_in": "r²SCAN", "starting_structure": "a calculated one from the Alexandria database"}, "ground_state": {"method": "r²SCAN", "program": "dft", "energy_above_hull_meV_per_atom": 23, "band_gap_eV": 0.0, "band_gap_with_spin_orbit_eV": 0.0, "magnetic_order": "none"}, "notes_on_the_results": {"notes": ["HSE06 with spin–orbit coupling wasn't run, since so plain a metal would have no gap with it either."]}, "run_times": {"this_property": ["HSE06 single point with band energies (12 atoms, 100 k-points, bands at 9 k-points): 76 s on 16 vCPUs (Intel Xeon)."]}}